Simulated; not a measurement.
{"formula": "WMoF6", "space_group": "R-3", "property": "surface energy and band edges", "of": {"face": "(0 1 -1 2)", "terminations": ["2 F, with WMo at 0.54 Å beneath it as cut", "2 F, with 2 F at 1.37 Å and WMo at 1.91 Å beneath it as cut"]}, "method": {"name": "r²SCAN+U (U = 3 eV on W and 2.7 eV on Mo) on a slab, with HSE06 for the band edges that are marked so", "program": "dft", "known_error": "Magnets with a gap are untested, and on ten faces of other crystals ionisation energies were on average 0.8 eV too low in r²SCAN and 0.4 eV off in HSE06, and up to 1.7 and 1.1 too low. No slab in those tests had a U."}, "notes": ["The slab was started in the crystal's magnetic order, and no other was tried at the face.", "The band edges are the crystal's own, and leave out the face's states in the gap, which either side may hold.", "The moments are sizes, for each element's outermost atoms, however deep those lie. Each is within a sphere whose radius is about 0.4 of its atom's shortest bond, so a change in that bond at the face changes the value by that alone.", "The cut breaks 3.4 Mo–F (2.06 Å) and 3.4 W–F (2.07 Å) bonds per nm², for the two new faces together.", "The slab's two sides differ, so its energy and stress are their means, and any pair of numbers is in the order of the terminations.", "With a U, the d or f electrons at a face may have several states, and no other was sought.", "The slab is bare and stoichiometric. A learned potential (PET-OMat) chose its cut and starting positions, from which r²SCAN+U relaxed it, with its middle held. A reconstruction may have been missed.", "The remaining notes are on the crystal's structure and ground state.", "The gap in r²SCAN+U may be too narrow, but a U on Mo or W can also open a gap in a crystal that is really a metal.", "The magnetic orders were compared without spin–orbit coupling, which is strong on W, and can change which is lowest.", "r²SCAN+U can choose the wrong magnetic order, or give one to a crystal that really has none."], "caution": "Some of these results are doubtful; see the notes after them.", "values": {"mean_surface_energy_J_per_m2": 0.83, "ionisation_energy_eV": [6.2, 8.28], "electron_affinity_eV": [2.39, 4.47], "ionisation_energy_hse06_eV": [5.66, 7.72], "electron_affinity_hse06_eV": [2.46, 4.53], "filled_surface_states_above_valence_top_eV": 0.39, "empty_surface_states_below_conduction_bottom_eV": 1.5, "mean_tensile_surface_stress_averaged_over_directions_N_per_m": 0.2, "outer_atoms_move_out_from_slab_middle_A": [{"F": {"least": -0.33, "greatest": 0.1}}, {"F": -0.22}], "moment_within_spheres_of_topmost_atoms_μB": [{"Mo": 2.17, "W": 1.44}, {"Mo": 1.5, "W": 0.8}], "their_moment_within_spheres_in_the_crystal_μB": [{"Mo": 1.74, "W": 1.51}, {"Mo": 1.74, "W": 1.51}]}, "structure": {"cell": {"a": 5.159, "c": 14.804}, "sites": [["W", "3a", 0, 0, 0], ["Mo", "3b", 0, 0, 0.5], ["F", "18f", -0.0006, 0.3571, 0.2493]], "relaxed_in": "r²SCAN+U (U = 3 eV on W and 2.7 eV on Mo)", "starting_structure": "a calculated one from the Alexandria database", "slab": {"atoms": 40, "thickness_A": 19.1, "surface_cell": {"a": 5.16, "b": 5.76, "gamma": 90.0}}}, "ground_state": {"method": "r²SCAN+U", "program": "dft", "energy_above_hull_meV_per_atom": 0, "magnetic_order": "ferrimagnetic"}, "notes_on_the_results": {"notes": ["Relaxing forms new W–F bonds of 2.13 Å in place of severed ones.", "It moves F atoms by up to 2.7 Å, so the values are of a face that has rearranged, and may no longer end as it was cut.", "The values leave out spin–orbit coupling, which takes the crystal's gap from 3.81 to 3.63 eV, and can move both band edges.", "Another cut of this face gives 0.83 J/m²."]}, "run_times": {"this_property": ["The learned potential PET-OMat, first guess at the structure, which DFT may not use (8 atoms): 9 s on 4 vCPUs (AMD EPYC).", "The learned potential PET-OMat, screening and relaxations of candidate slabs, 3 runs (at most 96 atoms): from 1.8 min (1 face) to 13 min (14 faces) on 16 vCPUs (AMD EPYC), summing to 17 min.", "r²SCAN+U single point, 14 runs (spin-polarised): from 7 s (16 atoms, 60 k-points) to 1.9 min (80 atoms, 8 k-points, cell with vacuum) on 16 vCPUs (AMD EPYC), summing to 11 min.", "r²SCAN+U single point, 2 runs (8 atoms, spin-polarised): 14 s (108 k-points) and 17 s (112 k-points) on 4 vCPUs (AMD EPYC).", "r²SCAN+U relaxation in a fixed cell, 8 runs (spin-polarised, cell with vacuum): from 58 s (24 atoms, 12 k-points, 10 steps) to 2.8 min (80 atoms, 6 k-points, 7 steps) on 16 vCPUs, summing to 15 min.", "r²SCAN+U single point with band energies, 4 runs (spin-polarised, cell with vacuum): from 85 s (48 atoms, 12 k-points, bands at 29 k-points) to 4.1 min (80 atoms, 8 k-points, bands at 22 k-points) on 16 vCPUs (AMD EPYC), summing to 11 min.", "r²SCAN+U single point with band energies (8 atoms, 4×4×4 k-mesh, bands at 1 k-point, spin-polarised): 9 s on 4 vCPUs (AMD EPYC).", "HSE06 single point with band energies (8 atoms, 4×4×4 k-mesh, bands at 2 k-points, spin-polarised): 18 s on 16 vCPUs (AMD EPYC).", "PBEsol+U single point (8 atoms, 25 k-points, spin-polarised): 4 s on 4 vCPUs (AMD EPYC).", "HSE06 single point (8 atoms, 4×4×4 k-mesh, spin-polarised): 25 s on 16 vCPUs (AMD EPYC).", "HSE06 single point, 3 runs (spin-polarised, cell with vacuum): from 86 s (24 atoms, 9 k-points) to 4.5 min (48 atoms, 6 k-points) on 16 vCPUs (AMD EPYC), summing to 9.5 min.", "Together these used 17 vCPU-hours.", "These runs were for 4 cuts of its faces together."]}}